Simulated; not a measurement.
{"formula": "Ba2ZnBiP", "space_group": "P2_1/m", "property": "Seebeck coefficient against doping and temperature", "of": {"carriers": "electrons"}, "method": {"name": "Boltzmann equation at a constant relaxation time, on HSE06's bands with spin–orbit coupling, as our own script fitted them to its levels and r²SCAN's", "program": "The DFT code and BoltzTraP2 26.3.1", "known_error": "In our tests on 16 doped crystals with gaps under 1 eV in r²SCAN, it missed 66 measured coefficients by 20 μV/K in the median, and nine in ten by under 70. Our checks add no k-points between the lines that a note describes, so a value can occasionally be off by several times what they show, above all where many bands cross near an edge, as in a supercell."}, "notes": ["Each mass is that of one parabolic band with as many electrons and the same conductivity or Seebeck coefficient. Those are of the electrons alone, and count the undoped crystal's own among them.", "The values without an axis are for grains of all orientations side by side. In so low a symmetry the axes are the conductivity's principal ones, which are found anew at each doping and temperature.", "While one sign of carrier conducts, the coefficient depends on how the relaxation time changes with energy, and not on its length. The second set of values has scattering in proportion to the density of states, which in doped crystals missed measurements by more, nearly always falling short, and sometimes had the wrong sign.", "The highest power factor is sought among the dopings of 10¹⁷ to 10²¹ per cm³ that give the coefficient the carriers' own sign, and leave the Fermi level within 0.5 eV of the gap.", "Doping only moves the Fermi level in the static crystal's bands, which is crude at 10²¹ per cm³. Phonon drag and polarons are left out, and whether the crystal can be so doped or so heated isn't calculated.", "The remaining notes are on the crystal's structure and ground state.", "Without spin–orbit coupling, the gap in r²SCAN+rVV10 of a compound of Pb, Bi or Po can be far wider than the real one, as it is in PbTe and Bi₂Te₃.", "With spin–orbit coupling a gap in r²SCAN+rVV10 is usually too narrow, so it needn't be nearer the real one than the gap without."], "caution": "Some of these results are doubtful; see the notes after them.", "structure": {"cell": {"a": 7.794, "b": 4.65, "c": 9.96, "beta": 106.88}, "sites": [["Ba", "2e", 0.1984, 0.25, 0.3939], ["Ba", "2e", 0.2322, 0.25, 0.9691], ["Zn", "2e", 0.5236, 0.25, 0.7413], ["Bi", "2e", 0.6783, 0.25, 0.3029], ["P", "2e", 0.8261, 0.25, 0.8261]], "relaxed_in": "r²SCAN+rVV10", "starting_structure": "a calculated one from the Alexandria database"}, "values": {"net_doping_per_cm3": [1e+18, 1e+19, 1e+20, 1e+21], "seebeck_coefficient_microvolt_per_K": {"300 K": [-570, -373, -189, -50], "600 K": [-619, -462, -268, -95], "900 K": [43, -432, -312, -128]}, "seebeck_coefficient_with_scattering_by_density_of_states_microvolt_per_K": {"300 K": [-506, -310, -135, -23], "600 K": [-216, -401, -216, -60], "900 K": [356, 4, -257, -94]}, "seebeck_coefficient_by_axis_microvolt_per_K": {"best conducting": {"300 K": [-561, -365, -182, -62], "600 K": [-606, -483, -288, -115], "900 K": [170, -408, -335, -151]}, "second": {"300 K": [-587, -390, -204, -39], "600 K": [-636, -448, -253, -72], "900 K": [-275, -468, -290, -99]}, "third": {"300 K": [-558, -361, -176, -39], "600 K": [-615, -445, -250, -76], "900 K": [-126, -433, -291, -107]}}, "conductivity_over_relaxation_time_1e18_per_ohm_m_s": {"300 K": [0.044, 0.44, 4.3, 36], "600 K": [0.041, 0.39, 3.9, 33], "900 K": [0.19, 0.38, 3.4, 30]}, "conductivity_over_relaxation_time_by_axis_1e18_per_ohm_m_s": {"best conducting": {"300 K": [0.056, 0.56, 5.3, 52], "600 K": [0.054, 0.51, 5.1, 50], "900 K": [0.39, 0.57, 5.0, 49]}, "second": {"300 K": [0.048, 0.49, 5.0, 39], "600 K": [0.047, 0.46, 4.5, 33], "900 K": [0.12, 0.39, 3.7, 28]}, "third": {"300 K": [0.027, 0.27, 2.5, 16], "600 K": [0.022, 0.21, 2.1, 15], "900 K": [0.076, 0.19, 1.7, 13]}}, "undoped_seebeck_coefficient_microvolt_per_K": {"300 K": 561, "600 K": 262, "900 K": 166}, "undoped_seebeck_coefficient_with_scattering_by_density_of_states_microvolt_per_K": {"300 K": 1056, "600 K": 529, "900 K": 353}, "undoped_seebeck_coefficient_by_axis_microvolt_per_K": {"best conducting": {"300 K": 838, "600 K": 408, "900 K": 266}, "second": {"300 K": -198, "600 K": -125, "900 K": -78}, "third": {"300 K": 208, "600 K": -3, "900 K": -87}}, "undoped_conductivity_over_relaxation_time_1e18_per_ohm_m_s": {"300 K": 1.1e-05, "600 K": 0.015, "900 K": 0.21}, "undoped_conductivity_over_relaxation_time_by_axis_1e18_per_ohm_m_s": {"best conducting": {"300 K": 2.2e-05, "600 K": 0.032, "900 K": 0.46}, "second": {"300 K": 6e-06, "600 K": 0.0081, "900 K": 0.11}, "third": {"300 K": 4.5e-06, "600 K": 0.0059, "900 K": 0.075}}, "undoped_carriers_of_each_sign_per_cm3": {"300 K": 59000000000000.0, "600 K": 9.8e+16, "900 K": 1.6e+18}, "fermi_level_above_the_conduction_band_bottom_eV": {"300 K": [-0.1, -0.04, 0.03, 0.18], "600 K": [-0.27, -0.15, -0.02, 0.16], "900 K": [-0.39, -0.28, -0.09, 0.14]}, "conductivity_mass_in_electron_masses": {"300 K": [0.64, 0.64, 0.66, 0.79], "600 K": [0.71, 0.72, 0.73, 0.86], "900 K": [0.81, 0.81, 0.82, 0.95]}, "seebeck_mass_in_electron_masses": {"300 K": [1.8, 1.8, 1.9, 1.7], "600 K": [1.8, 1.8, 1.8, 1.7], "900 K": [1.8, 1.8, 1.7, 1.6]}, "highest_power_factor_over_relaxation_time_1e10_W_per_m_K2_s": {"300 K": 17, "600 K": 37, "900 K": 53}, "doping_at_that_power_factor_per_cm3": {"300 K": 2e+20, "600 K": 4e+20, "900 K": 6e+20}, "seebeck_coefficient_at_that_power_factor_microvolt_per_K": {"300 K": -134, "600 K": -162, "900 K": -171}, "gap_of_these_bands_eV": 0.64}, "ground_state": {"method": "r²SCAN+rVV10", "program": "dft", "energy_above_hull_meV_per_atom": 5, "magnetic_order": "none"}, "notes_on_the_results": {"notes": ["The bands are r²SCAN's, corrected by a fit to HSE06's own levels at 38 k-points. Near the edges the fit misses a point that is left out of it by about 6 meV, on average.", "The bands have a gap of 0.64 eV, against a gap of 0.43 eV in r²SCAN with spin–orbit coupling. HSE06 was made self-consistent on a thin k-mesh, which can widen a narrow gap by about 0.05 eV.", "Within 0.3 eV of their bottom, the conduction bands have minima at a point near k = (0.31, 0.48, −0.21) (2 valleys, shared by 2 bands), at Γ (one valley, 0.04 eV higher) and at Γ (one valley, 0.27 eV higher). Here k is in the reciprocal axes of the conventional cell. Valleys with a barrier of under 15 meV between them count as one. Where two bands cross, the interpolation can make the crossing look like a valley.", "The sums count the calculated bands' states within 1.2 eV of the band edges, with BoltzTraP2's limit on the Fermi function's argument (fd._FD_XMAX) set to 60. For the second set, our script finds the mean squared velocity at each energy in bins of 0.005 meV, on up to eight randomly shifted k-meshes.", "BoltzTraP2 interpolated the bands from 1,000 k-points that symmetry leaves distinct, and misses further points near the edges by about 1 meV. The crystal's lattice planes lie up to 9.5 Å apart, so each k-point near a band edge was put on a line of 12 across the zone, at right angles to those planes. As a check, the sums were repeated with lines of half as many, and with a Fourier series that is smoother from one line to the next, each time with other random shifts. That changes the given tables of Seebeck coefficients and conductivities by 3% or less, with a coefficient's size taken as at least 86 μV/K and at most 500.", "The undoped crystal's own electrons and holes change the coefficient by 10 μV/K or more up to 10¹⁸ per cm³ at 600 K and up to 10¹⁹ at 900 K, and the second set's often at heavier doping and lower temperature too. Those values, of which some even have their sign reversed, hang on the gap, and on giving electrons and holes the same relaxation time.", "The undoped values hang on the gap, and the coefficient above all on the assumption that electrons and holes have the same relaxation time. At 300 and 600 K they hold only for a perfect crystal, since a real one's defects can outnumber so few carriers."]}, "run_times": {"this_property": ["r²SCAN single point, 2 runs (10 atoms): 10 s (32 k-points) and 20 s (120 k-points) on 4 vCPUs (AMD EPYC).", "r²SCAN single point with band energies (10 atoms, 72 k-points, bands at 119 k-points): 12 s on 16 vCPUs (AMD EPYC).", "r²SCAN single point with band energies, 2 runs (10 atoms, 72 k-points): 17 s (bands at 15 k-points) and 22 s (bands at 20 k-points) on 4 vCPUs (AMD EPYC).", "r²SCAN+SOC single point with band energies, 8 runs (10 atoms, 60 k-points): from 10 s (bands at 6 k-points) to 43 s (bands at 93 k-points) on 16 vCPUs, summing to 3.2 min.", "Gaussian-process model of a hybrid's correction to the bands, 3 runs: 1 to 2 s each on 4 vCPUs (AMD EPYC), summing to 5 s.", "HSE06+SOC single point with band energies, 2 runs (10 atoms, 12 k-points, light settings): 77 s (bands at 14 k-points) and 92 s (bands at 18 k-points) on 16 vCPUs (AMD EPYC).", "r²SCAN+SOC single point with band energies, 5 runs (10 atoms, 60 k-points): from 73 s to 6.8 min (both of those: bands at 124 k-points) on 16 vCPUs (Intel Xeon), summing to 14 min.", "BoltzTraP2, band interpolation and Boltzmann transport, 3 runs (10 atoms, 8 bands): from 19 s to 34 s (both of those: 1,000 irreducible k-points) on 4 vCPUs (AMD EPYC), summing to 85 s.", "BoltzTraP2, band interpolation and search for valleys (10 atoms, 8 bands, 387 irreducible k-points): 11 s on 4 vCPUs (AMD EPYC).", "Together these used 5.5 vCPU-hours."]}}